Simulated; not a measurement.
{"reaction": "[Ca(H₂O)₈]²⁺ + C₄H₄O₆²⁻ ⇌ [Ca(C₄H₄O₆)(H₂O)₅] + 3 H₂O", "what": "Binding of C₄H₄O₆²⁻, to give Ca(II) with 1 × L-tartrate, at a net charge of 0", "ligand": {"name": "L-tartrate", "as_a_neutral_molecule": "C₄H₆O₆", "SMILES_without_its_movable_protons,_and_with_its_donors_numbered": "[O-:2]C(=[O:3])[C@H]([O-:1])[C@@H]([O-:6])C([O-:4])=[O:5]"}, "about": "An equilibrium in water at 25 °C and infinite dilution, of the sort that decides what wet etches, cleans and polishes dissolve and keep in solution. A complex here has one central atom, and is given in its lowest form found, with whatever number of bound waters that has. Ions and ligands are crossed to fill series, so many of these species would really precipitate, polymerise or react further, or form too slowly to be seen, and none of that is considered.", "series": ["Binding of C₄H₄O₆²⁻, to give M(II) with 1 × L-tartrate, at a net charge of 0", "Binding of L, with a charge of −2, to give Ca(II) with 1 × L, at a net charge of 0", "Binding of C₄H₄O₆²⁻, to give Ca(II) with n × L-tartrate, at a net charge of +2 − 2n"], "method": {"solvent": "There are two models of the water, both inside a continuum. The fuller one gives each solute 12 explicit outer waters, beyond any that are bound to its centre. The other has no outer waters. The continuum has no hydrogen bonds, and hydrates small or highly charged ions too weakly, so without outer waters a reaction that neutralises charge is often too favourable by many powers of ten.", "structures": "The learned potential OrbMol-v2, with a cheap continuum and corrections from DFT, searched the number of bound waters, the donors, the protons' places, the shape and the conformation. The lowest forms were then relaxed in B3LYP-D4 by PySCF, in C-PCM water with SMD's radii, with def2-SVP on H to F, def2-TZVP on heavier atoms (less the main groups' f functions), and diffuse functions on N, chalcogens and halogens. They were ranked by their free energy in ωB97M-V, the main method, less 8 kJ/mol for each bound water, which is our estimate of its gain from outer waters. The lowest was given outer waters, as were any close second and any likely form with one or two more bound waters, which may last only among outer ones. The lowest of those was then taken, by that method and the potential's vibrations, or by DFT's own where those were in doubt. It's used in every method. The model with no outer waters uses the form from which that cluster was begun, which needn't be its own lowest. Except under its clusters, a species is described below as it is with no outer waters.", "outer_waters": "The learned potential searched about 250 arrangements of the outer waters on that form, and B3LYP-D4 relaxed the whole of the likeliest cluster in which the solute keeps its protons and ligands. Its vibrations are from one-sided differences of DFT's forces, less the potential's estimate of their anharmonic error. A solute X has the chemical potential of X(H₂O)₁₂, less that of (H₂O)₁₂ at a twelfth of the liquid's concentration. One minimum so stands for the liquid's many arrangements. Bound waters may come off as it relaxes, which leaves more than 12 outer ones, and those further ones are subtracted at water's own chemical potential. The solute's conformation isn't searched again among the waters, so it may keep an inner hydrogen bond that they would really open. A free ligand, or an ion with only water's ligands, usually has the mean of two or three independent searches. Any CCSD(T) value with outer waters is ωB97M-V's, plus what CCSD(T) changes in the reaction without them, in which each proton is for this counted as H₃O⁺ less H₂O. There is none if a species has another form among the waters.", "free_energies": "All methods share the terms for nuclear motion: a rigid rotor with B3LYP-D4's unscaled harmonic vibrations, from differences of its forces, with Grimme's free-rotor entropy for modes under about 100 cm⁻¹. Small imaginary wavenumbers, which waters' nearly free turns often give, count as real. The terms include the spin's multiplicity and the symmetry number, which for a complex and its clusters is that of its donors on the nearest ideal polyhedron, halved if it's chiral and its ligand isn't. A linear complex has the whole molecule's, if that is larger. Other forms, conformers and orbital degeneracy aren't counted. Solutes are at 1 mol/L, and water is the pure liquid.", "energies": "Final energies are single points by PySCF, in the def2-TZVPD basis with density fitting, in SMD's continuum of water at 25 °C, with SMD18's radii for Br and I and at least 2 Å for each metal. Elements past Kr have def2's scalar-relativistic core potentials, and there is no other relativity, no spin–orbit coupling and no counterpoise correction. The second continuum is C-PCM, with 1.2 times the van der Waals radii (1.32 Å for H, and at least 2.4 Å for metals) and no surface tensions. The values in a vacuum are on the same structures. There most ions with two or more negative charges don't bind their last electrons, which only the basis holds in.", "water": "With outer waters, a water molecule's chemical potential is the step from (H₂O)₁₂ to (H₂O)₁₃, by the means of about 16 searches of each. Without them, it's that of one molecule in the continuum, at 55.34 mol/L.", "properties": "Charges, spins and Wiberg's bond orders are of ωB97M-V's orbitals in SMD, in intrinsic atomic orbitals that are built on the free atoms' Hartree–Fock orbitals. The frontier levels are that calculation's too, where the lowest empty one is often a diffuse state, and the dipole is about the centre of mass.", "tests": "Of 464 species that were searched again with twice the starts, 13 came out over 14 kJ/mol lower with outer waters, which is 2.5 powers of ten in a constant, and 13 as much higher. The largest fall was 25 kJ/mol. Of 925 searches of outer waters on ions that had several, 1 ended over 25 kJ/mol above their middle one, or the lower of two. Such a stray is left out, but wouldn't be noticed in a complex with a ligand, which nearly always has only one. In 189 reactions with no outer waters, ωB97M-V/def2-QZVPPD was 2.9 kJ/mol from the main method on average (4.2% of their free energies' mean size). In 189 reactions with no outer waters, ωB97M-V by Psi4 was 0.9 kJ/mol from the main method on average (1.3% of their free energies' mean size).", "runs": "The runs below include those on rival forms, whose warnings needn't apply to the forms that are used."}, "results": [{"model": "with 12 outer waters", "equation": "[Ca(H₂O)₈]²⁺ + C₄H₄O₆²⁻ ⇌ [Ca(C₄H₄O₆)(H₂O)₅] + 3 H₂O", "known_error": "Against 553 binding constants that were measured, or follow from measured constants, ωB97M-V's values with 12 outer waters were 2.5 powers of ten off on average (50% of their mean size), with a mean error of +1.8. The other methods' average misses were: PBE0-D3(BJ) 3.3, r²SCAN-D4 2.9, CCSD(T) 2.5 (on 131). Between like-charged cases that differ only in the ion or the ligand, the 2741 changes were off by 67% of their measured mean size, and 92% of the 1754 of a power of ten or more had the right sign. Within one oxidation state, the 2708 changes were off by 67% of their measured mean size, and 92% of the 1736 of a power of ten or more had the right sign. The check of ωB97M-V, whose marks were 2 powers of ten, 50% and 85%, was missed. For the 80 with a ligand that we class, like this one, as binding by three or more donors, the mean error was +6.2, with a standard deviation of 4.0. For the 77 with this case's charges, the mean error was +2.1, with a standard deviation of 2.1. For the 14 with this ion, the mean error was +2.7, with a standard deviation of 3.2. For the 13 with this ligand, the mean error was +1.7, with a standard deviation of 2.1.", "scatter": "Independent searches of one solute's outer waters scatter by about 6 kJ/mol, which here is a standard deviation of about 1.4 in the value.", "log₁₀ K of binding": {"ωB97M-V": 6.5, "PBE0-D3(BJ)": 8.9, "r²SCAN-D4": 7.6}, "agreement": "The 3 methods agree in sign, and span 2.4, or 37% of ωB97M-V's value. They share the structures and the model of the water, whose errors aren't in that spread."}, {"model": "with no outer waters", "equation": "[Ca(H₂O)₉]²⁺ + C₄H₄O₆²⁻ ⇌ [Ca(C₄H₄O₆)(H₂O)₅] + 4 H₂O", "known_error": "Against 553 binding constants that were measured, or follow from measured constants, ωB97M-V's values with no outer waters were 9.3 powers of ten off on average (185% of their mean size), with a mean error of +9.3. The other methods' average misses were: PBE0-D3(BJ) 10.0, r²SCAN-D4 10.1, LC-ωPBE-D3(BJ) 10.4, CCSD(T) 9.1 (on 188). Between like-charged cases that differ only in the ion or the ligand, the 2741 changes were off by 121% of their measured mean size, and 93% of the 1754 of a power of ten or more had the right sign. Within one oxidation state, the 2708 changes were off by 120% of their measured mean size, and 93% of the 1736 of a power of ten or more had the right sign. The check of ωB97M-V, whose marks were 2 powers of ten, 50% and 85%, was missed. For the 80 with a ligand that we class, like this one, as binding by three or more donors, the mean error was +16.8, with a standard deviation of 9.9. For the 77 with this case's charges, the mean error was +10.2, with a standard deviation of 3.4. For the 14 with this ion, the mean error was +9.7, with a standard deviation of 5.2. For the 13 with this ligand, the mean error was +6.7, with a standard deviation of 3.4.", "log₁₀ K of binding": {"ωB97M-V": 10.2, "PBE0-D3(BJ)": 10.6, "r²SCAN-D4": 9.4, "LC-ωPBE-D3(BJ)": 11.7}, "agreement": "The 4 methods agree in sign, and span 2.3, or 23% of ωB97M-V's value. They share the structures and the model of the water, whose errors aren't in that spread.", "in_another_continuum": {"ωB97M-V in C-PCM": 11.0}}], "free_energy's_parts_kJ_per_mol": {"ωB97M-V energy in a vacuum": -1185.8, "ωB97M-V SMD solvation": 1178.3, "B3LYP-D4 nuclear motion, with spin and symmetry": -50.5, "total with no outer waters": -58.0, "ωB97M-V change to the model with outer waters": 20.9, "total with 12 outer waters": -37.1}, "species": [{"species": "[Ca(H₂O)₉]²⁺", "spin": "singlet", "coordination_number": 9, "shape": "tricapped trigonal prismatic", "bonds_to_the_centre": [{"donor": "H₂O", "B3LYP-D4_lengths_Å": [2.472, 2.479, 2.487, 2.487, 2.497, 2.512, 2.567, 2.656, 2.677], "ωB97M-V_bond_orders": [0.06, 0.06, 0.05, 0.06, 0.05, 0.05, 0.04, 0.04, 0.04]}], "ωB97M-V_charges_e": {"Ca": 1.75, "H₂O, on average": 0.03}, "most_positive_proton": {"on": "O", "ωB97M-V_charge_e": 0.421, "B3LYP-D4_bond_length_Å": 0.97}, "ωB97M-V_levels_eV": {"highest filled": -11.918, "lowest empty": 0.294}, "ωB97M-V_dipole_D": 3.21, "ωB97M-V_SMD_solvation_energy_kJ_per_mol": -825.2, "B3LYP-D4_zero_point_energy_kJ_per_mol": 558.8, "symmetry_number": 6, "searched": {"relaxations by the learned potential": 264, "constitutions ranked by DFT": 12, "forms that DFT began to relax": 6}, "other_forms": [{"form": "[Ca(H₂O)₈]²⁺", "spin": "singlet", "shape": "square antiprismatic", "donors": {"H₂O": 8}, "free_energy_above_it_with_no_outer_waters_kJ_per_mol": {"ωB97M-V": -18.5, "PBE0-D3(BJ)": -20.8, "r²SCAN-D4": -16.7, "LC-ωPBE-D3(BJ)": -23.5}}, {"form": "[Ca(H₂O)₇]²⁺", "spin": "singlet", "shape": "pentagonal bipyramidal", "donors": {"H₂O": 7}, "free_energy_above_it_with_no_outer_waters_kJ_per_mol": {"ωB97M-V": -15.8, "PBE0-D3(BJ)": -21.1, "r²SCAN-D4": -13.0, "LC-ωPBE-D3(BJ)": -25.9}}], "forms_compared_with_outer_waters": {"about": "Each is from its own search, and as DFT left it. Their free energies are by ωB97M-V and the learned potential's vibrations, and are unsure by about 10 kJ/mol. ", "forms": [{"form": "[Ca(H₂O)₈]²⁺", "spin": "singlet", "shape": "dodecahedral", "donors": {"H₂O": 8}, "free_energy_kJ_per_mol": 0}, {"form": "[Ca(H₂O)₈]²⁺", "spin": "singlet", "shape": "square antiprismatic", "donors": {"H₂O": 8}}]}, "its_clusters_with_outer_waters": [{"its_form_in_this_cluster": {"form": "[Ca(H₂O)₈]²⁺", "spin": "singlet", "shape": "dodecahedral", "donors": {"H₂O": 8}}, "hydrogen_bonds_given_to_the_outer_waters": 13, "hydrogen_bonds_taken_from_them": 6, "ωB97M-V_charge_on_them_e": 0.41, "B3LYP-D4_bonds_to_the_centre_Å": {"H₂O": [2.457, 2.47, 2.472, 2.488, 2.489, 2.501, 2.555, 2.726]}, "ωB97M-V_chemical_potential_less_that_with_no_outer_waters_kJ_per_mol": 3.6}, {"its_form_in_this_cluster": {"form": "[Ca(H₂O)₈]²⁺", "spin": "singlet", "shape": "square antiprismatic", "donors": {"H₂O": 8}}, "hydrogen_bonds_given_to_the_outer_waters": 13, "hydrogen_bonds_taken_from_them": 5, "ωB97M-V_charge_on_them_e": 0.48, "B3LYP-D4_bonds_to_the_centre_Å": {"H₂O": [2.448, 2.454, 2.456, 2.528, 2.542, 2.543, 2.567, 2.571]}, "ωB97M-V_chemical_potential_less_that_with_no_outer_waters_kJ_per_mol": 7.1}]}, {"species": "C₄H₄O₆²⁻", "spin": "singlet", "the_ligands'_movable_protons_are_on": {"alcohol O": 2}, "most_positive_proton": {"on": "O", "ωB97M-V_charge_e": 0.388, "B3LYP-D4_bond_length_Å": 0.979}, "ωB97M-V_most_negative_donor's_charge_e": -0.76, "ωB97M-V_levels_eV": {"highest filled": -9.441, "lowest empty": 1.04}, "ωB97M-V_dipole_D": 1.06, "ωB97M-V_SMD_solvation_energy_kJ_per_mol": -818.2, "B3LYP-D4_zero_point_energy_kJ_per_mol": 233.3, "symmetry_number": 2, "searched": {"relaxations by the learned potential": 220, "constitutions ranked by DFT": 2, "forms that DFT began to relax": 2}, "its_clusters_with_outer_waters": [{"hydrogen_bonds_given_to_the_outer_waters": 0, "hydrogen_bonds_taken_from_them": 10, "ωB97M-V_charge_on_them_e": -0.6, "ωB97M-V_chemical_potential_less_that_with_no_outer_waters_kJ_per_mol": -13.2}, {"hydrogen_bonds_given_to_the_outer_waters": 0, "hydrogen_bonds_taken_from_them": 9, "ωB97M-V_charge_on_them_e": -0.59, "ωB97M-V_chemical_potential_less_that_with_no_outer_waters_kJ_per_mol": -13.2}, {"hydrogen_bonds_given_to_the_outer_waters": 0, "hydrogen_bonds_taken_from_them": 9, "ωB97M-V_charge_on_them_e": -0.6, "ωB97M-V_chemical_potential_less_that_with_no_outer_waters_kJ_per_mol": -10.6}]}, {"species": "[Ca(C₄H₄O₆)(H₂O)₅]", "spin": "singlet", "coordination_number": 8, "shape": "dodecahedral", "bonds_to_the_centre": [{"donor": "carboxyl O of C₄H₄O₆", "B3LYP-D4_lengths_Å": [2.409], "ωB97M-V_bond_orders": [0.07]}, {"donor": "alcohol OH of C₄H₄O₆", "B3LYP-D4_lengths_Å": [2.483, 2.625], "ωB97M-V_bond_orders": [0.04, 0.04]}, {"donor": "H₂O", "B3LYP-D4_lengths_Å": [2.434, 2.436, 2.447, 2.456, 2.484], "ωB97M-V_bond_orders": [0.06, 0.06, 0.06, 0.06, 0.05]}], "ωB97M-V_charges_e": {"Ca": 1.75, "C₄H₄O₆": -1.83, "H₂O, on average": 0.02}, "the_ligands'_movable_protons_are_on": {"alcohol O, bound to the centre": 2}, "most_positive_proton": {"on": "O", "ωB97M-V_charge_e": 0.426, "B3LYP-D4_bond_length_Å": 0.969}, "ωB97M-V_levels_eV": {"highest filled": -9.709, "lowest empty": 0.469}, "ωB97M-V_dipole_D": 28.54, "ωB97M-V_SMD_solvation_energy_kJ_per_mol": -341.9, "B3LYP-D4_zero_point_energy_kJ_per_mol": 552.2, "symmetry_number": 1, "searched": {"relaxations by the learned potential": 528, "constitutions ranked by DFT": 64, "forms that DFT began to relax": 14}, "other_forms": [{"form": "[Ca(C₄H₄O₆)(H₂O)₅]", "spin": "singlet", "shape": "capped trigonal prismatic", "donors": {"carboxyl O of C₄H₄O₆": 2, "H₂O": 5}, "the_ligands'_movable_protons_are_on": {"alcohol O": 2}, "free_energy_above_it_with_no_outer_waters_kJ_per_mol": {"ωB97M-V": -1.0, "PBE0-D3(BJ)": -3.1, "r²SCAN-D4": -4.3, "LC-ωPBE-D3(BJ)": 1.2}}, {"form": "[Ca(C₄H₄O₆)(H₂O)₆]", "spin": "singlet", "shape": "capped square antiprismatic", "donors": {"alcohol OH of C₄H₄O₆": 2, "carboxyl O of C₄H₄O₆": 1, "H₂O": 6}, "the_ligands'_movable_protons_are_on": {"alcohol O, bound to the centre": 2}, "free_energy_above_it_with_no_outer_waters_kJ_per_mol": {"ωB97M-V": 13.5, "PBE0-D3(BJ)": 17.2, "r²SCAN-D4": 13.0, "LC-ωPBE-D3(BJ)": 19.0}}], "B3LYP-D4_harmonic_wavenumbers_cm⁻¹": "27 49 57 62 73 82 86 92 94 102 114 118 123 128 135 145 154 158 169 178 181 188 199 214 221 223 228 240 248 277 283 289 291 300 369 372 374 389 402 425 456 488 505 535 622 646 724 795 818 853 911 912 979 1067 1102 1183 1219 1273 1321 1353 1369 1409 1441 1573 1578 1580 1581 1594 1624 1636 3058 3119 3410 3671 3768 3768 3772 3773 3773 3822 3843 3846 3850 3852", "B3LYP-D4_atoms_Å": "Ca 0.000 0.000 0.000; O 3.683 3.617 1.171; C 2.543 3.330 0.746; O 1.440 3.748 1.204; C 2.464 2.373 -0.468; O 1.114 2.202 -0.895; C 3.032 0.981 -0.148; O 2.283 0.368 0.904; C 2.881 0.084 -1.396; O 1.819 -0.605 -1.459; O 3.779 0.138 -2.262; H 3.068 2.815 -1.278; H 4.093 1.069 0.122; O -2.327 -0.419 0.760; O -0.703 -2.053 -1.151; O 0.284 -1.645 1.774; O -1.403 1.052 -1.687; O -0.344 1.696 1.730; H -0.444 -2.201 2.090; H -0.291 -2.285 -1.997; H -1.231 2.034 1.921; H -2.493 -0.517 1.710; H -0.984 1.636 -2.338; H -2.095 0.579 -2.173; H 0.231 2.491 1.619; H 2.487 0.787 1.755; H -3.022 0.183 0.450; H 0.817 -1.452 2.561; H 0.612 2.943 -0.509; H -1.640 -2.276 -1.252", "forms_compared_with_outer_waters": {"about": "Each is from its own search, and as DFT left it. Their free energies are by ωB97M-V and the learned potential's vibrations, and are unsure by about 10 kJ/mol. ", "forms": [{"form": "[Ca(C₄H₄O₆)(H₂O)₅]", "spin": "singlet", "shape": "dodecahedral", "donors": {"alcohol OH of C₄H₄O₆": 2, "carboxyl O of C₄H₄O₆": 1, "H₂O": 5}, "the_ligands'_movable_protons_are_on": {"alcohol O, bound to the centre": 2}, "free_energy_kJ_per_mol": 0}, {"form": "[Ca(C₄H₄O₆)(H₂O)₆]", "spin": "singlet", "shape": "square antiprismatic", "donors": {"alcohol OH of C₄H₄O₆": 1, "carboxyl O of C₄H₄O₆": 1, "H₂O": 6}, "the_ligands'_movable_protons_are_on": {"alcohol O, bound to the centre": 1, "alcohol O": 1}, "free_energy_kJ_per_mol": 20}, {"form": "[Ca(C₄H₄O₆)(H₂O)₆]", "spin": "singlet", "shape": "dodecahedral", "donors": {"carboxyl O of C₄H₄O₆": 2, "H₂O": 6}, "the_ligands'_movable_protons_are_on": {"alcohol O": 2}, "free_energy_kJ_per_mol": 22}, {"form": "[Ca(C₄H₄O₆)(H₂O)₅]", "spin": "singlet", "shape": "capped trigonal prismatic", "donors": {"carboxyl O of C₄H₄O₆": 2, "H₂O": 5}, "the_ligands'_movable_protons_are_on": {"alcohol O": 2}, "free_energy_kJ_per_mol": 34}]}, "its_clusters_with_outer_waters": [{"hydrogen_bonds_given_to_the_outer_waters": 10, "hydrogen_bonds_taken_from_them": 8, "ωB97M-V_charge_on_them_e": 0.07, "B3LYP-D4_bonds_to_the_centre_Å": {"alcohol OH of C₄H₄O₆": [2.462, 2.538], "carboxyl O of C₄H₄O₆": [2.468], "H₂O": [2.457, 2.465, 2.477, 2.48, 2.549]}, "ωB97M-V_chemical_potential_less_that_with_no_outer_waters_kJ_per_mol": -22.2}], "the_first_cluster's_B3LYP-D4_atoms_Å": "Ca 0.000 0.000 0.000; O 3.387 4.086 0.074; C 2.262 3.547 -0.135; O 1.176 3.943 0.359; C 2.272 2.310 -1.058; O 0.978 1.864 -1.418; C 2.950 1.117 -0.351; O 2.204 0.753 0.796; C 2.941 -0.076 -1.325; O 1.962 -0.876 -1.215; O 3.858 -0.144 -2.174; H 2.864 2.574 -1.951; H 3.986 1.375 -0.095; O -2.414 -0.331 0.748; O -0.507 -2.380 -0.476; O 0.276 -0.995 2.239; O -1.400 0.272 -2.025; O -0.573 2.066 1.201; H -0.523 -1.483 2.527; H 0.101 -2.805 -1.100; H -1.514 2.341 1.131; H -2.483 -0.853 1.576; H -0.913 0.236 -2.892; H -2.058 -0.453 -2.061; H -0.011 2.803 0.848; H 2.519 1.242 1.607; H -2.872 0.523 0.904; H 0.357 -0.263 2.889; H 0.441 2.619 -1.760; H -1.395 -2.477 -0.877; O 0.316 1.413 3.673; H -0.105 1.763 2.846; H -0.276 1.645 4.403; O 5.766 3.299 -1.031; H 6.329 4.079 -0.924; H 4.895 3.564 -0.645; O 2.957 1.897 3.075; H 3.190 2.854 3.013; H 2.056 1.859 3.465; O 3.744 4.537 2.721; H 3.603 4.512 1.741; H 3.108 5.190 3.050; O 1.282 -2.162 -3.507; H 2.160 -2.233 -3.940; H 1.515 -1.755 -2.633; O -2.806 2.584 -1.829; H -3.483 2.638 -2.521; H -2.338 1.718 -1.967; O -0.494 4.076 -2.050; H -1.386 3.669 -1.951; H -0.227 4.350 -1.154; O -0.005 0.078 -4.327; H 0.475 -0.770 -4.132; H -0.558 -0.113 -5.099; O -3.282 2.294 0.815; H -3.284 2.495 -0.155; H -3.990 2.819 1.216; O -3.097 -1.834 -1.382; H -3.996 -2.159 -1.533; H -3.114 -1.314 -0.541; O -2.235 -2.059 2.915; H -2.502 -2.974 2.736; H -2.556 -1.869 3.811; O 3.972 -1.899 -4.245; H 3.961 -1.291 -3.459; H 4.538 -2.640 -3.982"}], "run_times": ["a search by a learned potential (OrbMol-v2, with a cheap continuum), with single points by B3LYP-D4 in C-PCM water in PySCF, 2 runs (3 to 28 atoms): 18 to 263 s each on 8 vCPUs (AMD EPYC).", "relaxation of the likeliest forms by B3LYP-D4 in C-PCM water, in PySCF, 3 runs (14 to 28 atoms): 79 to 1,302 s each on 8 vCPUs (AMD EPYC).", "a search by a learned potential (OrbMol-v2, with a cheap continuum), with single points and forces by B3LYP-D4 in C-PCM water in PySCF (28 atoms): 265 s on 8 vCPUs (AMD EPYC).", "relaxation of the likeliest forms by B3LYP-D4 in C-PCM water, in PySCF (3 atoms): 17 s on 4 vCPUs (AMD EPYC).", "vibrations by B3LYP-D4 in C-PCM water, in PySCF (3 atoms): 5 s on 4 vCPUs (AMD EPYC).", "def2-TZVPD single points in PySCF, in four functionals in SMD water, and in ωB97M-V also in C-PCM and a vacuum, 7 runs (3 to 28 atoms): 11 to 1,006 s each on 4 vCPUs (AMD EPYC, Intel Xeon).", "vibrations by B3LYP-D4 in C-PCM water, in PySCF, 7 runs (14 to 30 atoms): 124 to 1,382 s each on 16 vCPUs (AMD EPYC, Intel Xeon).", "a search of outer waters by a learned potential (OrbMol-v2, with a cheap continuum), 11 runs (50 to 69 atoms): 902 to 2,224 s each on 32 vCPUs (AMD EPYC, Intel Xeon).", "relaxation with outer waters by B3LYP-D4 in C-PCM water, in PySCF, 7 runs (50 to 64 atoms): 806 to 1,506 s each on 16 vCPUs (AMD EPYC, Intel Xeon).", "def2-TZVPD single points in PySCF, in three functionals in SMD water, 6 runs (61 to 66 atoms): 722 to 1,426 s each on 32 vCPUs (AMD EPYC).", "vibrations with outer waters by B3LYP-D4 in C-PCM water, in PySCF, 16 runs (50 to 66 atoms): 1,319 to 3,997 s each on 32 vCPUs (AMD EPYC, Intel Xeon).", "a search by a learned potential (OrbMol-v2, with a cheap continuum), with single points by B3LYP-D4 in C-PCM water in PySCF, 2 runs (14 to 36 atoms): 129 to 1,089 s each on 16 vCPUs (AMD EPYC).", "def2-TZVPD single points in PySCF, in three functionals in SMD water, 3 runs (50 atoms): 1,059 to 1,261 s each on 16 vCPUs (AMD EPYC, Intel Xeon).", "relaxation of the likeliest forms by B3LYP-D4 in C-PCM water, in PySCF, 2 runs (33 to 36 atoms): 1,357 to 1,400 s each on 16 vCPUs (AMD EPYC).", "a search by a learned potential (OrbMol-v2, with a cheap continuum), with single points and forces by B3LYP-D4 in C-PCM water in PySCF (36 atoms): 1,011 s on 16 vCPUs (Intel Xeon).", "def2-TZVPD single points in PySCF, in four functionals in SMD water, and in ωB97M-V also in C-PCM and a vacuum, 7 runs (27 to 36 atoms): 749 to 1,495 s each on 8 vCPUs (AMD EPYC, Intel Xeon).", "vibrations by B3LYP-D4 in C-PCM water, in PySCF (33 atoms): 1,636 s on 32 vCPUs (Intel Xeon).", "a search for forms with more bound waters by a learned potential (OrbMol-v2, with a cheap continuum), with single points by B3LYP-D4 in C-PCM water in PySCF (33 atoms): 144 s on 8 vCPUs (AMD EPYC).", "relaxation with outer waters by B3LYP-D4 in C-PCM water, in PySCF, 4 runs (66 to 69 atoms): 914 to 2,098 s each on 32 vCPUs (AMD EPYC).", "def2-TZVPD single points in PySCF, in three functionals in SMD water, 2 runs (69 atoms): 920 to 1,047 s each on 60 vCPUs (AMD EPYC, Intel Xeon)."]}